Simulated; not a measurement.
{"formula": "Fe5Ni2Ir", "space_group": "I4/mmm", "property": "Bader charges", "method": {"name": "r²SCAN, with Bader's analysis of the density", "program": "our DFT code", "known_error": "In our tests on over 100 crystals, our DFT code's and VASP's mean charges of an element differed by 0.01 e in the median, and by about 0.3 e at most, in perchlorates, where our DFT code's match a calculation with all the electrons."}, "notes": ["Sites are numbered by element in the order of the structure's list, and are given only where an element's atoms differ by 0.05 e or more.", "A Bader charge is not an oxidation state: in a salt it's usually smaller, and in an alloy it also counts how the atoms share the space.", "Our own script averages the atoms' charges, and gives any maximum of the density on a bond between two like atoms of a non-metal or metalloid to those atoms.", "Electrons between the atoms, as in an electride, count as an atom's unless the density has a maximum there.", "The values leave out spin–orbit coupling.", "The remaining notes are on the crystal's structure and ground state.", "r²SCAN puts the magnetic metals Cr, Fe and Co too low in energy beside many of their compounds, so one that has been made can seem unstable, most of all where that element is among its competing phases.", "The magnetic orders were compared without spin–orbit coupling, which is strong on Ir, and can change which is lowest.", "r²SCAN can give a metal moments that are too large, or that the real one lacks, and can choose the wrong order."], "caution": "The crystal's structure or ground state is in some doubt; see the notes after the results.", "values": {"mean_charges_e": {"Fe": 0.36, "Ni": -0.29, "Ir": -1.22}, "charges_of_unlike_sites_e": {"Fe1": 0.11, "Fe2": 0.42}, "mean_basin_volumes_Å3": {"Fe": 10.9, "Ni": 12.2, "Ir": 18.3}}, "structure": {"cell": {"a": 5.578, "c": 6.261}, "sites": [["Fe", "2a", 0, 0, 0], ["Fe", "8f", 0.25, 0.25, 0.25], ["Ni", "4c", 0, 0.5, 0], ["Ir", "2b", 0, 0, 0.5]], "relaxed_in": "r²SCAN", "starting_structure": "a calculated one from the Alexandria database"}, "ground_state": {"method": "r²SCAN", "program": "our DFT code", "energy_above_hull_meV_per_atom": 64, "magnetic_order": "ferromagnetic"}, "notes_on_the_results": {"notes": ["The remaining notes are on the crystal's structure and ground state.", "The crystal's relaxation moved far from the starting structure."]}, "run_times": {"this_property": ["Our DFT code, r²SCAN single point with Bader charges (8 atoms, 10×10×10 k-mesh, spin-polarised): 98 s on 4 vCPUs (Intel Xeon)."]}}